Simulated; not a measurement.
{"formula": "C22H16O2", "space_group": "Pc", "property": "electric field gradients and quadrupole couplings", "method": {"name": "r²SCAN+rVV10", "program": "dft", "known_error": "In our tests on 74 crystals, 83 quadrupole couplings of various elements lay typically 10% from the measured ones, and within 25% four times in five, though small ones can be far off."}, "notes": ["The gradients are for atoms at rest. Vzz is the tensor's principal value of largest size. A coupling is the size of eQVzz/h, for the isotope's tabulated quadrupole moment Q (Stone, IAEA, INDC(NDS)-0833, 2021). A site's number counts its element's sites in the structure's order.", "Our tests had no ²H. Where water or a CH₃, NH₃ or NH₄ group turns, a measured coupling is an average, and can be far smaller.", "The remaining notes are on the crystal's structure and ground state.", "In a crystal of molecules, the gap in r²SCAN+rVV10 was typically 35 to 45% narrower than by G₀W₀ in our tests."], "structure": {"cell": {"a": 15.93, "b": 7.058, "c": 6.86, "beta": 103.18}, "sites": [["C", "2a", 0, 0.0382, 0], ["C", "2a", -0.0004, 0.4041, 0.8448], ["C", "2a", 0.0762, 0.124, 0.9912], ["C", "2a", 0.0769, 0.3099, 0.9121], ["C", "2a", 0.1589, 0.3981, 0.8972], ["C", "2a", 0.169, 0.4089, 0.3985], ["C", "2a", 0.2289, 0.2815, 0.874], ["C", "2a", 0.2471, 0.3234, 0.3763], ["C", "2a", 0.3031, 0.3629, 0.8517], ["C", "2a", 0.3802, 0.2609, 0.8171], ["C", "2a", 0.4464, 0.2048, 0.1831], ["C", "2a", 0.4565, 0.2604, 0.9946], ["C", "2a", 0.5173, 0.1912, 0.3437], ["C", "2a", 0.5387, 0.304, 0.9694], ["C", "2a", 0.5993, 0.2326, 0.317], ["C", "2a", 0.6098, 0.2887, 0.1297], ["C", "2a", 0.7645, 0.1398, 0.8654], ["C", "2a", 0.7646, 0.3263, 0.7917], ["C", "2a", 0.8406, 0.0444, 0.9339], ["C", "2a", 0.8406, 0.4142, 0.784], ["C", "2a", 0.9201, 0.1313, 0.9304], ["C", "2a", 0.9202, 0.3192, 0.8524], ["H", "2a", -0.0001, 0.1035, 0.5614], ["H", "2a", -0.0014, 0.4555, 0.2795], ["H", "2a", 0.1189, 0.3124, 0.4186], ["H", "2a", 0.1368, 0.0512, 0.0477], ["H", "2a", 0.2242, 0.1288, 0.8678], ["H", "2a", 0.3603, 0.1153, 0.777], ["H", "2a", 0.3825, 0.1731, 0.2045], ["H", "2a", 0.3993, 0.3248, 0.6886], ["H", "2a", 0.5085, 0.1465, 0.4891], ["H", "2a", 0.5469, 0.3494, 0.8236], ["H", "2a", 0.6549, 0.2221, 0.4418], ["H", "2a", 0.6737, 0.3191, 0.1077], ["H", "2a", 0.7036, 0.0724, 0.8678], ["H", "2a", 0.7038, 0.4001, 0.7416], ["H", "2a", 0.8407, 0.0989, 0.4916], ["H", "2a", 0.841, 0.4426, 0.226], ["O", "2a", 0.2638, 0.1551, 0.3742], ["O", "2a", 0.3128, 0.4472, 0.3553]], "relaxed_in": "r²SCAN+rVV10", "starting_structure": "a measured one from the Crystallography Open Database"}, "values": {"sites": {"C1": {"Vzz_1e21_V_per_m2": 2.93, "asymmetry": 0.27}, "C2": {"Vzz_1e21_V_per_m2": 2.82, "asymmetry": 0.17}, "C3": {"Vzz_1e21_V_per_m2": 2.92, "asymmetry": 0.28}, "C4": {"Vzz_1e21_V_per_m2": 2.49, "asymmetry": 0.44}, "C5": {"Vzz_1e21_V_per_m2": 3.83, "asymmetry": 0.24}, "C6": {"Vzz_1e21_V_per_m2": 1.32, "asymmetry": 0.79}, "C7": {"Vzz_1e21_V_per_m2": 1.85, "asymmetry": 0.52}, "C8": {"Vzz_1e21_V_per_m2": -3.77, "asymmetry": 0.16}, "C9": {"Vzz_1e21_V_per_m2": -4.15, "asymmetry": 0.04}, "C10": {"Vzz_1e21_V_per_m2": -1.16, "asymmetry": 0.79}, "C11": {"Vzz_1e21_V_per_m2": 3.04, "asymmetry": 0.05}, "C12": {"Vzz_1e21_V_per_m2": 2.63, "asymmetry": 0.62}, "C13": {"Vzz_1e21_V_per_m2": 3.05, "asymmetry": 0.13}, "C14": {"Vzz_1e21_V_per_m2": 2.73, "asymmetry": 0.21}, "C15": {"Vzz_1e21_V_per_m2": 2.77, "asymmetry": 0.21}, "C16": {"Vzz_1e21_V_per_m2": 2.82, "asymmetry": 0.2}, "C17": {"Vzz_1e21_V_per_m2": 3.11, "asymmetry": 0.14}, "C18": {"Vzz_1e21_V_per_m2": 3.0, "asymmetry": 0.14}, "C19": {"Vzz_1e21_V_per_m2": 2.91, "asymmetry": 0.28}, "C20": {"Vzz_1e21_V_per_m2": 2.84, "asymmetry": 0.31}, "C21": {"Vzz_1e21_V_per_m2": 2.95, "asymmetry": 0.12}, "C22": {"Vzz_1e21_V_per_m2": 2.85, "asymmetry": 0.07}, "H1": {"Vzz_1e21_V_per_m2": 2.84, "asymmetry": 0.07, "isotope": "2H", "quadrupole_coupling_size_MHz": 0.196, "highest_NQR_line_MHz": 0.15}, "H2": {"Vzz_1e21_V_per_m2": 2.83, "asymmetry": 0.07, "isotope": "2H", "quadrupole_coupling_size_MHz": 0.196, "highest_NQR_line_MHz": 0.151}, "H3": {"Vzz_1e21_V_per_m2": 2.92, "asymmetry": 0.08, "isotope": "2H", "quadrupole_coupling_size_MHz": 0.202, "highest_NQR_line_MHz": 0.155}, "H4": {"Vzz_1e21_V_per_m2": 2.81, "asymmetry": 0.08, "isotope": "2H", "quadrupole_coupling_size_MHz": 0.194, "highest_NQR_line_MHz": 0.149}, "H5": {"Vzz_1e21_V_per_m2": 2.73, "asymmetry": 0.1, "isotope": "2H", "quadrupole_coupling_size_MHz": 0.189, "highest_NQR_line_MHz": 0.146}, "H6": {"Vzz_1e21_V_per_m2": 2.7, "asymmetry": 0.04, "isotope": "2H", "quadrupole_coupling_size_MHz": 0.187, "highest_NQR_line_MHz": 0.142}, "H7": {"Vzz_1e21_V_per_m2": 2.78, "asymmetry": 0.06, "isotope": "2H", "quadrupole_coupling_size_MHz": 0.192, "highest_NQR_line_MHz": 0.147}, "H8": {"Vzz_1e21_V_per_m2": 2.68, "asymmetry": 0.05, "isotope": "2H", "quadrupole_coupling_size_MHz": 0.185, "highest_NQR_line_MHz": 0.142}, "H9": {"Vzz_1e21_V_per_m2": 2.87, "asymmetry": 0.06, "isotope": "2H", "quadrupole_coupling_size_MHz": 0.198, "highest_NQR_line_MHz": 0.151}, "H10": {"Vzz_1e21_V_per_m2": 2.85, "asymmetry": 0.08, "isotope": "2H", "quadrupole_coupling_size_MHz": 0.197, "highest_NQR_line_MHz": 0.151}, "H11": {"Vzz_1e21_V_per_m2": 2.89, "asymmetry": 0.06, "isotope": "2H", "quadrupole_coupling_size_MHz": 0.2, "highest_NQR_line_MHz": 0.153}, "H12": {"Vzz_1e21_V_per_m2": 2.9, "asymmetry": 0.06, "isotope": "2H", "quadrupole_coupling_size_MHz": 0.2, "highest_NQR_line_MHz": 0.153}, "H13": {"Vzz_1e21_V_per_m2": 2.85, "asymmetry": 0.06, "isotope": "2H", "quadrupole_coupling_size_MHz": 0.197, "highest_NQR_line_MHz": 0.151}, "H14": {"Vzz_1e21_V_per_m2": 2.85, "asymmetry": 0.06, "isotope": "2H", "quadrupole_coupling_size_MHz": 0.197, "highest_NQR_line_MHz": 0.151}, "H15": {"Vzz_1e21_V_per_m2": 2.84, "asymmetry": 0.07, "isotope": "2H", "quadrupole_coupling_size_MHz": 0.196, "highest_NQR_line_MHz": 0.151}, "H16": {"Vzz_1e21_V_per_m2": 2.84, "asymmetry": 0.07, "isotope": "2H", "quadrupole_coupling_size_MHz": 0.196, "highest_NQR_line_MHz": 0.151}, "O1": {"Vzz_1e21_V_per_m2": -13.3, "asymmetry": 0.32, "Vzz_axis": "at 88° to its shortest bond (to C)", "isotope": "17O", "quadrupole_coupling_size_MHz": 8.21, "highest_NQR_line_MHz": 2.41}, "O2": {"Vzz_1e21_V_per_m2": 14.2, "asymmetry": 0.11, "Vzz_axis": "at 28° to its shortest bond (to C)", "isotope": "17O", "quadrupole_coupling_size_MHz": 8.76, "highest_NQR_line_MHz": 2.62}}}, "ground_state": {"method": "r²SCAN+rVV10", "program": "dft", "energy_above_hull_meV_per_atom": 179, "magnetic_order": "none"}, "notes_on_the_results": {"notes": ["By Löwdin's projections, O1's p orbital along the axis of Vzz holds 1.80 electrons, and the two across it 1.49 each on average; O2's p orbital along the axis of Vzz holds 1.28 electrons, and the two across it 1.69 each on average. These counts move charge from anions to cations, so they compare only between sites with like neighbours, and to about 0.03 electron. In our tests such counts followed large changes of a gradient, but not always those of about 10%."]}, "run_times": {"this_property": ["r²SCAN+rVV10 single point with electric field gradients (80 atoms, 60 k-points): 24 s on 16 vCPUs (AMD EPYC).", "r²SCAN+rVV10 single point (80 atoms, 60 k-points): 67 s on 16 vCPUs (AMD EPYC).", "Together these used 24 vCPU-minutes."]}}